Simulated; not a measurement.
{"material": "GaN with Ca on 16.7% of the cation sites and Zr on 16.7% of the cation sites, as a (0001) film at +2% biaxial strain", "wanted": "its permittivity, stiffness and piezoelectric constants", "series": ["GaN with 8 X on cation sites and 8 Zr on cation sites, in a cell of 48 formula units, as a film at +2% strain: the element X changes", "GaN with 8 Ca on cation sites and 8 X on cation sites, in a cell of 48 formula units, as a film at +2% strain: the element X changes", "GaN with n Ca on cation sites and n Zr on cation sites, in a cell of 48 formula units, as a film at +2% strain: the number n changes", "GaN with 8 Ca on cation sites and 8 Zr on cation sites, in a cell of 48 formula units, as a film: the strain changes"], "method": "Plane-wave PAW DFT in our DFT code, at 0 K, in a neutral periodic cell of 48 formula units, Ga32Ca8Zr8N48, with a smooth cutoff centred at 570 eV (510 in HSE06). Structures were searched with the learned potential PET-MAD, and relaxed on the forces of r²SCAN+rVV10. The cations are in one fixed quasi-random arrangement. The film is a bulk cell with no surfaces, whose plane is held at this strain from the same composition's stress-free wurtzite phase (positive is tensile). Its height is free. Values in r²SCAN, PBEsol and LDA are each relaxed again in that functional, on its own lattice. Gaps are between the last filled and the first empty level on four k-points that include Γ, after a search for lower electronic states, and HSE06's are on the r²SCAN+rVV10 structures. Optical permittivities and Born charges are by perturbation theory, on k-points that our DFT code refines. The ions' harmonic response, the stiffness and the Berry phases are by finite differences on a shifted 2×2×2 k-mesh.", "definitions": "Permittivities are relative and at fixed strain, stiffnesses are at fixed field, and piezoelectric constants are the proper ones. All are those of one domain, with no part from moving walls, hopping defects or a change of phase. Axis 3 is c, from a cation to the anion that it bonds along c, and the tensors are averaged about it. d33f = e33/C33 and e31f = e31 − e33·C13/C33 are a clamped film's, kt² = e33²/(e33² + ε₀·ε33·C33), and the sound speed is the longitudinal one at open circuit. Stiffnesses are the slopes of the stress in the strained state, and C13 is that of σ3. The effective polar frequency is that at which one vibration with all the Born charges' strength would give the ions' part of the permittivity. The shifts are means along axis 3, for a field or a strain along it, and linearity is tested only there. Coordinations are Hoppe's effective ones.", "known_errors": ["Mean errors of r²SCAN+rVV10 against measurements at room temperature, with marks that were set beforehand: undoped wurtzites' stiffness, 5% on 15 values (mark 10%); undoped wurtzites' piezoelectric constants, 17% on 6 values (mark 20%); undoped wurtzites' static permittivity, 8% on 5 values (mark 15%); d33 in wurtzite alloys other than AlScN, 57% on 4 values (mark 30%), which misses; their gain in d33, 37% on 6 changes with doping (mark 50%); wurtzites' optical permittivity, 12% on 11 values (mark 10%) and 37% on 5 changes with doping (mark 50%), which misses.", "For GaN alone, the sizes were off by these amounts: static permittivity +0 to +1% (2 values); stiffness −2 to +5% (5 values); optical permittivity +1% (1 value).", "Most alloys' measured values are films' or resonators', and laboratories differ by up to about half, so that error may not all be the method's. Strained films, GaN's piezoelectric constants and hosts other than AlN, GaN and ZnO weren't checked against measurements.", "Against denser k-meshes, in three alloys, the semilocal permittivities, stiffnesses and e33 moved by 0.2% at most, and the shears' e by under 2%.", "In 8 polar cells VASP, along our DFT code's patterns of shifts, differed on average by 12.6% in the ions' part of ε33, 1.2% in e33 and 0.3% in C33.", "In 12 nitride alloys, the standard deviation between two or three quasi-random arrangements was 0 to 8% in e33, 1 to 12% in d33f and 0 to 5% in ε33."], "phases": {"wurtzite": {"static_permittivity_33": {"r²SCAN+rVV10": 15.4, "r²SCAN": 15.64, "PBEsol": 16.53, "LDA": 16.01}, "static_permittivity_11": {"r²SCAN+rVV10": 12.14, "r²SCAN": 12.28, "PBEsol": 12.85, "LDA": 12.42}, "optical_permittivity_33": {"r²SCAN+rVV10": 6.1, "r²SCAN": 6.07, "PBEsol": 6.74, "LDA": 6.61}, "optical_permittivity_11": {"r²SCAN+rVV10": 6.07, "r²SCAN": 6.04, "PBEsol": 6.64, "LDA": 6.54}, "e33_C_per_m2": {"r²SCAN+rVV10": 1.96, "r²SCAN": 1.83, "PBEsol": 1.99, "LDA": 2.16}, "e31_C_per_m2": {"r²SCAN+rVV10": -0.39, "r²SCAN": -0.35, "PBEsol": -0.39, "LDA": -0.45}, "e15_C_per_m2": {"r²SCAN+rVV10": -0.18, "r²SCAN": -0.15, "PBEsol": -0.17, "LDA": -0.2}, "d33f_pm_per_V": {"r²SCAN+rVV10": 10.47, "r²SCAN": 9.79, "PBEsol": 11.46, "LDA": 11.85}, "e31f_C_per_m2": {"r²SCAN+rVV10": -1.46, "r²SCAN": -1.32, "PBEsol": -1.52, "LDA": -1.72}, "thickness_coupling_kt2_percent": {"r²SCAN+rVV10": 13.1, "r²SCAN": 11.4, "PBEsol": 13.5, "LDA": 15.3}, "C33_GPa": {"r²SCAN+rVV10": 187, "r²SCAN": 186, "PBEsol": 174, "LDA": 182}, "C11_GPa": {"r²SCAN+rVV10": 228, "r²SCAN": 224, "PBEsol": 217, "LDA": 233}, "C12_GPa": {"r²SCAN+rVV10": 113, "r²SCAN": 107, "PBEsol": 107, "LDA": 118}, "C13_GPa": {"r²SCAN+rVV10": 102, "r²SCAN": 99, "PBEsol": 98, "LDA": 107}, "C44_GPa": {"r²SCAN+rVV10": 73, "r²SCAN": 73, "PBEsol": 69, "LDA": 72}, "sound_speed_along_c_km_per_s": {"r²SCAN+rVV10": 6.42, "r²SCAN": 6.39, "PBEsol": 6.21, "LDA": 6.34}, "gap_eV": {"r²SCAN+rVV10": 1.62, "r²SCAN": 1.62, "PBEsol": 1.24, "LDA": 1.39, "HSE06": 2.41}, "lattice_constants_A": {"r²SCAN+rVV10": [3.423, 5.179], "r²SCAN": [3.43, 5.199], "PBEsol": [3.423, 5.178], "LDA": [3.392, 5.122]}, "what_explains_them_in_r²SCAN+rVV10": {"c_over_a": 1.513, "mean_u": 0.3956, "least_and_most_buckling_of_a_column_A": [0.21, 0.7], "volume_per_cation_site_A3": 26.27, "density_g_per_cm3": 5.206, "by_element": {"Ga": {"coordination": 3.9, "bond_A": 1.977, "bader_charge_e": 1.62, "born_charge_11_33_e": [2.77, 2.81], "shift_against_N_pm_per_MV_per_cm": 0.37, "shift_against_N_pm_per_percent_of_strain": 0.93}, "Ca": {"coordination": 4.1, "bond_A": 2.313, "bader_charge_e": 1.46, "born_charge_11_33_e": [2.16, 2.33], "shift_against_N_pm_per_MV_per_cm": 0.57, "shift_against_N_pm_per_percent_of_strain": 2.59}, "Zr": {"coordination": 4.0, "bond_A": 2.082, "bader_charge_e": 2.28, "born_charge_11_33_e": [3.78, 4.25], "shift_against_N_pm_per_MV_per_cm": 0.57, "shift_against_N_pm_per_percent_of_strain": 2.28}, "N": {"coordination": 3.6, "bond_A": 2.012, "bader_charge_e": -1.7, "born_charge_11_33_e": [-2.84, -2.97]}}, "mean_stress_in_the_plane_GPa": 4.8, "effective_polar_frequency_11_33_per_cm": [470, 398], "ions'_part_of_the_permittivity_33": {"linear": 9.3, "between fields of ±1 MV/cm": 9.31}, "with_the_ions_clamped": {"e33_C_per_m2": -0.72, "C33_GPa": 331}, "ions'_part_of_e33_C_per_m2": {"linear": 2.67, "between strains of ±0.5%": 2.67}}}}, "changes": {"from": "GaN with Ca on 16.7% of the cation sites and Zr on 16.7% of the cation sites, as a (0001) film at 0% biaxial strain", "the wurtzite phase's static permittivity along c": {"r²SCAN+rVV10": 1.05, "r²SCAN": 1.01, "PBEsol": 1.32, "LDA": 1.35, "methods_agree_on_the_sign": "yes"}, "the wurtzite phase's e33, in C/m²": {"r²SCAN+rVV10": 0.46, "r²SCAN": 0.46, "PBEsol": 0.51, "LDA": 0.53, "methods_agree_on_the_sign": "yes"}, "the wurtzite phase's d33 with its plane clamped, in pm/V": {"r²SCAN+rVV10": 3.52, "r²SCAN": 3.41, "PBEsol": 4.22, "LDA": 4.25, "methods_agree_on_the_sign": "yes"}, "the wurtzite phase's thickness coupling kt², in %": {"r²SCAN+rVV10": 5.5, "r²SCAN": 5.1, "PBEsol": 6.1, "LDA": 6.6, "methods_agree_on_the_sign": "yes"}, "the wurtzite phase's C33, in GPa": {"r²SCAN+rVV10": -29, "r²SCAN": -29, "PBEsol": -30, "LDA": -32, "methods_agree_on_the_sign": "yes"}}, "r²SCAN+rVV10_structure_of_the_wurtzite_phase": {"cell_A": [[10.268, 0.0, 0.0], [0.0, 11.857, 0.0], [0.0, 0.0, 10.358]], "fractional_positions": {"Ga": "0.9982 0.0108 0.9995; 0.1685 0.2407 0.0032; 0.0021 0.1570 0.2518; 0.9935 0.0070 0.5050; 0.1534 0.2584 0.5034; 0.9962 0.1726 0.7510; 0.1607 0.4144 0.7483; 0.9845 0.6710 0.2603; 0.1592 0.9301 0.2573; 0.9918 0.4959 0.5144; 0.9908 0.6700 0.7426; 0.1602 0.9195 0.7510; 0.3294 0.1653 0.2643; 0.5084 0.4056 0.2646; 0.5110 0.2478 0.5059; 0.3368 0.4978 0.0159; 0.5049 0.7397 0.9988; 0.5135 0.9234 0.2613; 0.5222 0.7533 0.5053; 0.5060 0.9022 0.7505; 0.8354 0.2440 0.9965; 0.6708 0.1572 0.2592; 0.6751 0.9966 0.5082; 0.8339 0.2438 0.5052; 0.6736 0.1661 0.7453; 0.8303 0.4112 0.7484; 0.6570 0.4935 0.9986; 0.8347 0.9230 0.2598; 0.6793 0.5003 0.5072; 0.8295 0.7557 0.5114; 0.6747 0.6642 0.7512; 0.8428 0.9295 0.7506", "Ca": "0.1621 0.4065 0.2309; 0.3378 0.9959 0.9945; 0.3407 0.9984 0.4863; 0.3272 0.1614 0.7281; 0.5061 0.4195 0.7387; 0.3347 0.6785 0.7556; 0.6666 0.0044 0.9867; 0.8227 0.7626 0.9784", "Zr": "0.9942 0.4983 0.9790; 0.1521 0.7566 0.0098; 0.1532 0.7537 0.4927; 0.5002 0.2555 0.0034; 0.3408 0.6720 0.2371; 0.3268 0.4939 0.4895; 0.8316 0.4081 0.2469; 0.6745 0.6667 0.2463", "N": "0.9965 0.9994 0.1929; 0.1649 0.2190 0.1893; 0.9956 0.1677 0.4413; 0.1458 0.4212 0.4503; 0.0045 0.0113 0.6910; 0.1371 0.2640 0.6890; 0.0021 0.1747 0.9420; 0.1740 0.4145 0.9623; 0.9749 0.5182 0.1800; 0.1519 0.7533 0.2157; 0.9815 0.6578 0.4502; 0.1366 0.9170 0.4405; 0.9947 0.5009 0.7100; 0.1381 0.7596 0.6880; 0.0077 0.6625 0.9308; 0.1442 0.9149 0.9424; 0.3380 0.9968 0.2319; 0.5046 0.2449 0.2101; 0.3292 0.2001 0.4505; 0.5186 0.4162 0.4549; 0.3342 0.9652 0.7086; 0.5231 0.2379 0.6862; 0.3329 0.1853 0.9491; 0.4918 0.4245 0.9637; 0.3584 0.5002 0.2170; 0.5115 0.7597 0.1959; 0.3398 0.6744 0.4449; 0.5334 0.9036 0.4437; 0.3066 0.4952 0.6804; 0.5298 0.7468 0.6853; 0.3271 0.6635 0.9967; 0.5073 0.8832 0.9338; 0.6724 0.0009 0.2098; 0.8367 0.2379 0.1901; 0.6736 0.1635 0.4462; 0.8359 0.4119 0.4474; 0.6735 0.9999 0.6983; 0.8351 0.2508 0.6927; 0.6730 0.1908 0.9328; 0.8197 0.4104 0.9461; 0.6620 0.4899 0.1948; 0.8364 0.7604 0.2076; 0.6772 0.6622 0.4449; 0.8377 0.9176 0.4518; 0.6976 0.5114 0.6885; 0.8335 0.7560 0.7026; 0.6474 0.6455 0.9431; 0.8558 0.9390 0.9299"}}, "run_times": ["one phase's search with PET-MAD, and its r²SCAN+rVV10 relaxations in our DFT code, 2 runs (96 atoms): 200 to 273 s each on 8 vCPUs (AMD EPYC).", "one phase's r²SCAN+rVV10 relaxations in our DFT code as a clamped film, with starts and steps from PET-MAD (96 atoms): 168 s on 8 vCPUs (AMD EPYC).", "r²SCAN+rVV10 relaxations and responses to fields and strains, for 1 phase, in our DFT code (96 atoms): 139 s on one H100.", "the phases relaxed again in r²SCAN, in our DFT code, with steps from PET-MAD (96 atoms): 233 s on 8 vCPUs (Intel Xeon).", "r²SCAN relaxations and responses to fields and strains, for 1 phase, in our DFT code (96 atoms): 118 s on one H100.", "the phases relaxed again in PBEsol, in our DFT code, with steps from PET-MAD (96 atoms): 150 s on 8 vCPUs (Intel Xeon).", "PBEsol relaxations and responses to fields and strains, for 1 phase, in our DFT code (96 atoms): 3,603 s on 16 vCPUs (Intel Xeon 6975P-C).", "the phases relaxed again in LDA, in our DFT code, with steps from PET-MAD (96 atoms): 171 s on 8 vCPUs (Intel Xeon).", "LDA relaxations and responses to fields and strains, for 1 phase, in our DFT code (96 atoms): 69 s on one H100.", "HSE06 single points in our DFT code, with a search for lower electronic states (96 atoms): 14 s on one H100."]}